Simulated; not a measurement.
{"formula": "Li2Se", "space_group": "Fm-3m", "property": "effective masses", "method": {"name": "r²SCAN without spin–orbit coupling or phonons, as the bare bands' conductivity masses, averaged over each edge's carriers at 300 K", "program": "The DFT code and BoltzTraP2 26.3.1", "known_error": "In our tests against HSE06 with spin–orbit coupling, r²SCAN's mean masses were 8% off for the electrons of 12 semiconductors and 13% off for the holes of nine, which were mostly too light."}, "notes": ["The distance to the next band is the least at one k-point, among the states within 0.1 eV of the edge.", "Spin–orbit coupling splits a degenerate valence top, and in our tests on nine cubic crystals made the holes' density-of-states mass 1.8 times lighter.", "The remaining notes are on the crystal's structure and ground state.", "The gap in r²SCAN is typically 20 to 30% too narrow, by our tests."], "caution": "The crystal's structure or ground state is in some doubt; see the notes after the results.", "values": {"electron_mass_mₑ": 0.38, "electron_density_of_states_mass_mₑ": 0.81, "effective_density_of_conduction_states_at_300_K_per_cm3": 1.8e+19, "conduction_bottom_at": "X", "distance_to_the_next_conduction_band_eV": 3.27, "hole_mass_mₑ": 1.0, "hole_density_of_states_mass_mₑ": 3.3, "effective_density_of_valence_states_at_300_K_per_cm3": 1.5e+20, "valence_top_at": "Γ", "distance_to_the_next_valence_band_eV": 0.0}, "structure": {"cell": {"a": 5.985}, "sites": [["Li", "8c", 0.25, 0.25, 0.25], ["Se", "4a", 0, 0, 0]], "relaxed_in": "r²SCAN", "starting_structure": "a measured one from the Crystallography Open Database"}, "ground_state": {"method": "r²SCAN", "program": "dft", "energy_above_hull_meV_per_atom": 0, "magnetic_order": "none"}, "notes_on_the_results": {"notes": ["Three bands meet at the valence top.", "The remaining notes are on the crystal's structure and ground state.", "Learned potentials relaxed some other structures of this formula and put them higher, and DFT didn't calculate them, so one may still be lower."]}, "run_times": {"this_property": ["r²SCAN single point with band energies, 7 runs (3 atoms, 6×6×6 k-mesh): from 3 s (bands at 144 k-points) to 6 s (bands at 233 k-points) on 4 vCPUs (AMD EPYC), summing to 32 s.", "BoltzTraP2, band interpolation and Boltzmann transport (3 atoms, 4 bands, 596 irreducible k-points): 49 s on 4 vCPUs (AMD EPYC).", "Together these used 5.4 vCPU-minutes."]}}